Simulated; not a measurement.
{"formula": "Ba2RhIn", "space_group": "Cm", "property": "magnetic moments under pressure", "method": {"name": "r²SCAN+rVV10, from cells of slightly less and more volume with the shape and atoms relaxed, at 0 K", "program": "dft", "known_error": "In our tests of r²SCAN on three strongly magnetic metals, the net moment's fall with pressure was within 12% of the measured one in two of them, but three times too small in YFe₂, and in 29 crystals whose d ln m/d ln V was 1 or more, another meta-GGA found no magnetic order in half, and typically differed by a factor of two in the rest."}, "notes": ["Its molecules, chains or layers are only weakly bound to one another, so the modulus, and any slope per GPa, is rough."], "caution": "Some of these results are doubtful; see the notes after them.", "values": {"log_moment_slope_with_log_volume": -10.2, "hydrostatic_bulk_modulus_GPa": 9.5}, "structure": {"cell": {"a": 8.81, "b": 4.237, "c": 8.788, "beta": 107.06}, "sites": [["Ba", "2a", 0, 0, 0], ["Ba", "2a", 0.1517, 0, 0.518], ["Rh", "2a", 0.4677, 0, 0.2589], ["In", "2a", 0.7741, 0, 0.2589]], "relaxed_in": "r²SCAN+rVV10", "starting_structure": "a calculated one from the Alexandria database"}, "ground_state": {"method": "r²SCAN+rVV10", "program": "dft", "energy_above_hull_meV_per_atom": 47, "magnetic_order": "ferromagnetic", "kind_of_order_is_decided_in_this_method": false}, "notes_on_the_results": {"notes": ["With 2% less and more volume (steps of 0.02 in ln V), and the shape and atoms relaxed, in the same magnetic order, the pressure changes by +0.20 and −0.18 GPa, which is a bulk modulus of 9.5 GPa. Each 1% of volume changes a by −0.07%, b by 0.22% and c by 0.78%, and the angles too.", "The integral of the spin density's size, which is 0.13 μB per atom, changes by +16.29% when squeezed and by −24.38% when stretched, so d ln m/d ln V is −10.17. The net moment changes by +0.086 and −0.119 μB per formula unit.", "Its elastic constants didn't settle whether the structure is mechanically stable, and these results are for it with its symmetry kept.", "The remaining notes are on the crystal's structure and ground state.", "The magnetic order is undecided, since no order with opposed spins was tried. DFT often gives a metal weak moments that the real one lacks, so this one's may not be real."]}, "run_times": {"this_property": ["r²SCAN+rVV10 relaxation in a fixed cell, 9 runs (4 atoms, 1,512 k-points, spin-polarised): from 86 s (1 step) to 4.0 min (4 steps) on 16 vCPUs (AMD EPYC), summing to 22 min."]}}